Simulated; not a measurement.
{"formula": "Cs3Cu2O4", "space_group": "Cmcm", "property": "relaxed structure and formation energy", "method": {"name": "r²SCAN", "program": "dft", "known_error": "On oxides and halides in our tests, it missed measured formation enthalpies by 0.07 eV per atom and volumes by 1% on average. Its competing phases and elements may have used any of our builds. Put on one zero, their energies agreed within 0.13 meV per atom in nine of ten, but about one magnetic run in fifty ended in another state."}, "notes": ["A learned potential took the relaxation's first steps, and DFT finished it. No distortion of lower symmetry was looked for, except any that an order of spins or orbitals brings, so the crystal may be unstable against one.", "The hull is built from a list of measured and predicted phases of these elements, in the same method. Most of those were relaxed by a learned potential and then loosely by DFT, which in a few left the potential's cell as it was.", "In our tests the cohesive energies of 22 transition metals missed by 0.4 eV per atom on average, and a compound carries its elements' errors in proportion.", "A label such as Cs1 counts that element's sites, in the structure's order.", "The formation energy is relative to bcc Cs, fcc Cu and O₂ molecules.", "r²SCAN binds monovalent Cu in oxides too weakly against divalent Cu and the metal, by about 0.1 eV for each Cu atom in our test against measurement. So it makes Cu₂O unstable against CuO and Cu, though the real one is stable.", "r²SCAN can choose the wrong magnetic order, or give one to a crystal that really has none."], "caution": "Some of these results are doubtful; see the notes after them.", "values": {"formation_energy_eV_per_atom": -1.169, "energy_above_hull_meV_per_atom": 9, "cohesive_energy_eV_per_atom": 3.52, "band_gap_eV": 0.63, "gap_is_direct": false, "least_direct_gap_eV": 0.69, "density_g_per_cm3": 5.36, "volume_Å3_per_atom": 20.29, "magnetic_order": "antiferromagnetic", "kind_of_order_is_decided_in_this_method": true, "net_moment_μB_per_formula_unit": 0.0, "dimensions_of_bonding": 3, "is_polar": false, "nearest_neighbours_Å": {"Cu–O": 1.85, "Cs–O": 2.91}, "neighbours": {"Cs1": "4 O at 2.91 Å [CsO₄, all to one side, with angles of 62, 86 and 118°]", "Cs2": "6 O (2 at 2.92, 2 at 3.12 and 2 at 3.26 Å)", "Cu1": "4 O at 1.85 Å [CuO₄ square, angles 84 to 96°]", "Cu2": "4 O at 1.95 Å [CuO₄ square, angles 79 to 101°]", "O": "2 Cu at 1.85 and 1.95 Å (96° apart) and 4 Cs at 2.91 to 3.26 Å"}, "shortest_distances_of_other_pairs_Å": {"Cu–Cu": 2.82, "Cs–Cu": 3.55, "Cs–Cs": 3.65}, "lowest_mixture_of_other_formulas": [{"formula": "Cs4Cu3O6", "space_group": "Cm", "share_of_atoms": 0.867, "formation_energy_eV_per_atom": -1.182, "structure_is_by_analogy": true}, {"formula": "Cs3CuO2", "space_group": "P2_1/c", "share_of_atoms": 0.133, "formation_energy_eV_per_atom": -1.146, "structure_is_by_analogy": true}], "energy_above_that_mixture_meV_per_atom": 9}, "structure": {"cell": {"a": 6.448, "b": 10.194, "c": 11.111}, "sites": [["Cs", "4c", 0, 0.3047, 0.25], ["Cs", "8f", 0, 0.3414, 0.577], ["Cu", "4a", 0, 0, 0], ["Cu", "4c", 0, 0.9519, 0.25], ["O", "16h", 0.1924, 0.0481, 0.6149]], "relaxed_in": "r²SCAN", "before_relaxation": {"source": "a guess, made by putting other elements into another crystal's structure, and relaxing or resizing it with learned potentials", "space_group": "Cmcm", "cell": {"a": 6.58, "b": 9.954, "c": 11.203}, "sites": [["Cs", "4c", 0, 0.3033, 0.25], ["Cs", "8f", 0, 0.335, 0.5759], ["Cu", "4a", 0, 0, 0], ["Cu", "4c", 0, 0.9628, 0.25], ["O", "16h", 0.1874, 0.0349, 0.6225]]}}, "notes_on_the_results": {"notes": ["Through its 4 O, each Cu shares edges with 2 Cu. That count leaves out Cs.", "Learned potentials relaxed some other structures of this formula and put them higher, and DFT didn't calculate them, so one may still be lower.", "The band gap is indirect, from the zone-boundary point k = (0, 1, 0.5) to a point near k = (0.58, 0, 0). The least direct gap lies at a point near k = (0.58, 0, 0). Here k is in the reciprocal axes of the conventional cell.", "Without a U, the gap in r²SCAN of a compound with moments on an open d shell can be several times too narrow."]}, "run_times": {"relaxation_and_ground_state": ["The learned potential PET-MAD, first guess at the structure, which DFT may not use (18 atoms): 12 s on 4 vCPUs (AMD EPYC).", "r²SCAN single point, 4 runs (18 atoms): from 18 s (48 k-points, light settings) to 43 s (48 k-points, spin-polarised, light settings) on 4 vCPUs (Intel Xeon), summing to 2.1 min.", "r²SCAN single point, 12 runs (spin-polarised): from 10 s (36 atoms, 24 k-points, light settings) to 57 s (36 atoms, 54 k-points, light settings) on 16 vCPUs, summing to 5.6 min.", "r²SCAN relaxation, 2 runs (18 atoms, spin-polarised): 29 s (48 k-points, 5 steps) and 1.7 min (120 k-points, 10 steps) on 16 vCPUs (Intel Xeon).", "r²SCAN single point with band energies, 2 runs (18 atoms, 108 k-points, spin-polarised): 66 s (bands at 82 k-points) and 70 s (bands at 41 k-points) on 16 vCPUs (Intel Xeon).", "Together these used 2.8 vCPU-hours."]}}